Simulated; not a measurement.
{"formula": "Ti6Sn2P", "space_group": "P-62m", "property": "Mössbauer parameters", "of": {"nucleus": "119Sn"}, "method": {"name": "r²SCAN", "program": "dft", "known_error": "In our tests its isomer shifts missed 27 measured ones by 0.12 mm/s on average, and its splittings were typically a quarter off, and too large for tin(II)."}, "notes": ["The parameters are for atoms at rest. Velocities are for the γ ray of 23.87 keV. The splitting has the sign of eQVzz, for the excited level's tabulated quadrupole moment Q of −132 mb (Stone, IAEA, INDC(NDS)-0833, 2021).", "The isomer shift is against CaSnO₃ or SnO₂, from the density at the nucleus by a straight line that is fitted to the measured shifts of 27 sites. How well it ranks similar crystals hasn't been tested.", "Spin–orbit coupling is left out, which can move the gradients at and beside Sn. In our tests it moved some heavy elements' by next to nothing, and Bi's in Bi₂Se₃ by over half."], "values": {"sites": {"Sn": {"isomer_shift_mm_per_s": 1.72, "quadrupole_splitting_mm_per_s": -1.15, "Vzz_1e21_V_per_m2": 13.9, "asymmetry": 0, "Vzz_axis": "along c"}}}, "structure": {"cell": {"a": 7.143, "c": 3.557}, "sites": [["Ti", "3f", 0.2371, 0, 0], ["Ti", "3g", 0.6265, 0, 0.5], ["Sn", "2c", "1/3", "2/3", 0], ["P", "1b", 0, 0, 0.5]], "relaxed_in": "r²SCAN", "starting_structure": "a calculated one from the Open Quantum Materials Database"}, "ground_state": {"method": "r²SCAN", "program": "dft", "energy_above_hull_meV_per_atom": 0, "magnetic_order": "none"}, "notes_on_the_results": {"notes": ["By Löwdin's projections, Sn's valence shell holds 1.39 s and 3.35 p electrons, of which the p orbital along the axis of Vzz holds 1.01 electrons, and the two across it 1.17 each on average. These counts move charge from anions to cations, so they compare only between sites with like neighbours, and to about 0.03 electron. In our tests an imbalance of under 0.2 electron followed the gradient poorly. In a few test crystals an s electron was worth about +3.6 mm/s of shift, and a p electron −0.4."]}, "run_times": {"this_property": ["r²SCAN single point with electric field gradients (9 atoms, 3,312 k-points): 22 s on 16 vCPUs (AMD EPYC).", "r²SCAN single point with electric field gradients (9 atoms, 1,458 k-points): 36 s on 4 vCPUs (AMD EPYC).", "r²SCAN single point (9 atoms, 686 k-points): 25 s on 4 vCPUs (AMD EPYC).", "Together these used 9.9 vCPU-minutes."]}}